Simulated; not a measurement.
{"formula": "PdSnF6", "space_group": "R-3", "property": "infrared spectrum", "method": {"name": "r²SCAN, from the harmonic vibrations at Γ and the Born charges, with those charges from Berry phases, and with the electronic permittivity in HSE06", "program": "dft", "known_error": "In our tests of r²SCAN on 200 measured infrared and Raman lines of 41 crystals, half of the frequencies were within 1.6% and nine in ten within 7%, soft ones worst, but no intensity was compared with a measurement; none of those tests was on a magnet."}, "notes": ["In our tests HSE06's electronic permittivity was 5% below the measured one in MnO, and 7 to 25% below PBEsol+U's in four oxides.", "By symmetry, the optical modes are 3Ag + 3Eg, seen in Raman spectra alone; and 4Au + 4Eu, seen in infrared spectra alone.", "Only a few kinds of bond are examined in naming a mode's motion, so it may also stretch others.", "The lines are at their harmonic, transverse frequencies. Stability away from Γ wasn't calculated. Intensities are areas, averaged over directions and for a mole of the formula as it's written. A relative one has the largest as 100, and is null where symmetry forbids the line. Brackets give the direction of the field that is absorbed. Only the main shares of the kinetic energy are given.", "The values leave out spin–orbit coupling.", "The remaining notes are on the crystal's structure and ground state.", "r²SCAN can choose the wrong magnetic order, or give one to a crystal that really has none."], "caution": "The crystal's structure or ground state is in some doubt; see the notes after the results.", "values": {"infrared_active_lines": 8, "strongest_line_cm-1": 539, "its_intensity_km_per_mol": 809, "total_intensity_km_per_mol": 1974, "highest_polar_longitudinal_frequency_cm-1": 629, "lines": [{"frequency_cm-1": 124, "symmetry": "Eg", "relative_intensity": null, "raman_active": true, "kinetic_energy": "F 100%"}, {"frequency_cm-1": 142, "symmetry": "Eu (⊥ c)", "relative_intensity": 6, "raman_active": false, "kinetic_energy": "F 81%, Pd 18%"}, {"frequency_cm-1": 155, "symmetry": "Au (∥ c)", "relative_intensity": 6, "raman_active": false, "kinetic_energy": "F 55%, Pd 41%"}, {"frequency_cm-1": 170, "symmetry": "Eu (⊥ c)", "relative_intensity": 8, "raman_active": false, "kinetic_energy": "F 38%, Sn 31%, Pd 31%"}, {"frequency_cm-1": 204, "symmetry": "Au (∥ c)", "relative_intensity": 16, "raman_active": false, "kinetic_energy": "F 69%, Sn 31%"}, {"frequency_cm-1": 211, "symmetry": "Ag", "relative_intensity": null, "raman_active": true, "kinetic_energy": "F 100%"}, {"frequency_cm-1": 254, "symmetry": "Ag", "relative_intensity": null, "raman_active": true, "kinetic_energy": "F 100%"}, {"frequency_cm-1": 277, "symmetry": "Eg", "relative_intensity": null, "raman_active": true, "kinetic_energy": "F 100%"}, {"frequency_cm-1": 296, "symmetry": "Au (∥ c)", "relative_intensity": 4, "raman_active": false, "kinetic_energy": "F 60%, Pd 27%"}, {"frequency_cm-1": 302, "symmetry": "Eu (⊥ c)", "relative_intensity": 39, "raman_active": false, "kinetic_energy": "F 63%, Pd 20%, Sn 17%"}, {"frequency_cm-1": 468, "symmetry": "Eg", "relative_intensity": null, "raman_active": true, "kinetic_energy": "F 100%", "motion": "stretches Sn–F"}, {"frequency_cm-1": 538, "symmetry": "Au (∥ c)", "relative_intensity": 65, "raman_active": false, "kinetic_energy": "F 83%, Sn 17%", "motion": "stretches Sn–F"}, {"frequency_cm-1": 539, "symmetry": "Eu (⊥ c)", "relative_intensity": 100, "raman_active": false, "kinetic_energy": "F 85%", "motion": "stretches Sn–F"}, {"frequency_cm-1": 592, "symmetry": "Ag", "relative_intensity": null, "raman_active": true, "kinetic_energy": "F 100%", "motion": "stretches Sn–F"}]}, "structure": {"cell": {"a": 5.182, "c": 14.554}, "sites": [["Pd", "3a", 0, 0, 0], ["Sn", "3b", 0, 0, 0.5], ["F", "18f", 0.0182, 0.3605, 0.2454]], "relaxed_in": "r²SCAN", "starting_structure": "a calculated one, made by putting other elements into a structure from the Materials Project or the Crystallography Open Database and relaxing it with the learned potential PET-OMat"}, "ground_state": {"method": "r²SCAN", "program": "dft", "energy_above_hull_meV_per_atom": 0, "magnetic_order": "antiferromagnetic"}, "notes_on_the_results": {"notes": ["The Born charges, as means over directions and each element's atoms, are 2.39 for Pd, 4.10 for Sn and −1.08 for F. A line's dipole needn't follow from the mean Born charges, since their principal values run from −1.90 to −0.63 for F.", "The remaining notes are on the crystal's structure and ground state.", "Without a U, the gap in r²SCAN of a compound with moments on an open d shell can be several times too narrow."]}, "run_times": {"this_property": ["r²SCAN finite-difference Γ-point phonons with their ground state (16 atoms, 81 k-points, spin-polarised): 90 s on 16 vCPUs (AMD EPYC).", "r²SCAN single point with Berry-phase polarisation, 9 runs (16 atoms, 6×6×6 k-mesh, spin-polarised): 8 to 35 s each on 16 vCPUs (AMD EPYC), summing to 4.5 min.", "HSE06 single point (16 atoms, 25 k-points, spin-polarised): 13 s on 16 vCPUs (AMD EPYC).", "HSE06 DFPT permittivity and Born charges with their ground state (16 atoms, 25 k-points, further k-points of its own for the field's response, spin-polarised): 75 s on 32 vCPUs (AMD EPYC).", "Together these used 2.3 vCPU-hours."]}}